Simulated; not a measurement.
{"formula": "Ba2NiRuSi2", "space_group": "P-4m2", "property": "band gap", "method": {"name": "HSE06, without phonons or spin–orbit coupling", "program": "dft", "known_error": "In our tests HSE06 closed several narrow gaps, of up to 0.3 eV, and an optical one of 0.75 eV. A zero can also be false where the real crystal has a lower symmetry."}, "caution": "The crystal's structure or ground state is in some doubt; see the notes after the results.", "values": {"band_gap_eV": 0.0}, "structure": {"cell": {"a": 4.008, "c": 9.965}, "sites": [["Ba", "2g", 0, 0.5, 0.2945], ["Ni", "1a", 0, 0, 0], ["Ru", "1b", 0.5, 0.5, 0], ["Si", "2g", 0, 0.5, 0.8808]], "relaxed_in": "r²SCAN+rVV10", "starting_structure": "a calculated one from the Open Quantum Materials Database"}, "ground_state": {"method": "r²SCAN+rVV10", "program": "dft", "energy_above_hull_meV_per_atom": 0, "band_gap_eV": 0.0, "magnetic_order": "ferromagnetic", "kind_of_order_is_decided_in_this_method": false}, "notes_on_the_results": {"notes": ["Neither spin has a gap at the Fermi level in HSE06.", "The remaining notes are on the crystal's structure and ground state.", "The magnetic order is undecided, since a rougher run with opposed spins, which are slight within the atomic spheres, ended near or below parallel spins and wasn't followed up. DFT often gives a metal weak moments that the real one lacks, so this one's may not be real."]}, "run_times": {"this_property": ["HSE06 single point with band energies (6 atoms, 147 k-points, bands at 12 k-points, spin-polarised): 5.9 min on 16 vCPUs (AMD EPYC)."]}}